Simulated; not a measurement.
{"material": "amorphous SiO₂/largely crystalline HfO₂ with an oxide layer of 75% Ag and 25% Be", "family": "dipole layers between amorphous silica and largely crystalline hafnia", "design": {"dopant": "Be", "codopant": "Ag", "share": 75}, "added_cations_1e14_per_cm2": {"Ag": 5.44, "Be": 1.81}, "method": "Learned potentials made this structure. NEP89 quenched the two films, and PET-MAD relaxed them, and then, with every mass set to 25 u, melted the middle of the stack at 5000 K, held it at 3200 K for 4.5 ps, cooled it to 1400 K in 9 ps and then to 100 K, and relaxed it. r²SCAN at 500 eV (PAW, Γ point, dipole correction) then relaxed it for up to 12 steps, towards 0.12 eV/Å. Atoms tagged 0 stayed where the potentials put them, and those tagged 2 moved as one body. The undoped stacks' and crystalline oxides' values were calculated beforehand in the DFT code, with the same PAW files. A threshold shift is the vacuum step of a blank, which is the same stack with a layer of HfO₂, less this stack's.", "check_against_measurements": "This method missed its check: for six elements, differences between mean shifts were 0.32 V off, where 0.25 was allowed and predicting no change gives 0.44. That supports a large change's direction, and not its size. The other quantities are unchecked. No measured shift was compared for Ag. No measured shift was compared for Be.", "limits": "There is no silicon channel, gate metal or fixed charge, and the layer was put at the interface by hand. The potentials have no explicit long-range electrostatics. PET-MAD's energies favour large dipoles more than r²SCAN's do, so it probably exaggerates differences between layers. The slab's free faces can set its gap. The melt's height is fixed by an assumed volume for each oxide, which the added thickness mostly repeats.", "note": "This is one small glass. Its step scatters from glass to glass by 0.6 to 1.2 V, depending on the layer, so only the mean of many is a prediction. A state's shares are as the DFT code divides it among the atoms, and another division would give other shares.", "zero_of_the_shifts": "The blank only adds HfO₂ to HfO₂, which should shift nothing, yet its vacuum step lies 0.26 ± 0.05 V from that of the stack with no layer, for an unknown cause. So the zero of these shifts is unsure by about that much, and those from the blank were mostly more negative than the measured ones.", "threshold_shift_of_all_cells_V": {"mean": -0.872, "standard_error": 0.078, "cells": 122, "mean_from_the_stack_with_no_layer": -0.612}, "r2SCAN": {"vacuum_step_hafnia_less_silica_eV": -0.486, "slab_gap_eV": 2.363, "highest_filled_state_shares": {"O": 0.38, "Si": 0.01, "Hf": 0.01, "Ag": 0.59, "Be": 0.01}, "lowest_empty_state_shares": {"O": 0.37, "Si": 0.02, "Hf": 0.03, "Ag": 0.57, "Be": 0.01}, "threshold_shift_V": -0.659, "largest_force_left_eV_per_angstrom": 0.129, "dopants": {"Ag": {"effective_coordination_number": 2.62, "oxygen_bond_angstrom": 2.26, "share_of_its_oxygens_on_Si": 0.4, "share_of_its_oxygens_on_Hf": 0.87}, "Be": {"effective_coordination_number": 2.99, "oxygen_bond_angstrom": 1.538, "share_of_its_oxygens_on_Si": 0.17, "share_of_its_oxygens_on_Hf": 1.0}}, "Si_O_Si_bridges": 43, "oxygens_on_one_Si": 10, "O_O_bonds": 0}, "structure_from_the_learned_potentials": {"cell_angstrom": [10.5, 10.5, 28.0], "elements": "O O O O O O O O O Si O O Si Si O Si Si Si O O O O O O O Si O O O O O Si O O O O O O O O O O Si Si Si O Si O O O Si O O O Si Si O O Si Si Si O Si O Si Si O O Si O Si Si O Hf O O Hf Hf Hf O O Hf Hf O O O O Hf O O O O Hf Hf Hf Hf Hf O O O O Hf Hf O O O Hf O Hf O O O Hf Hf O O Hf O O Hf O Hf O O O Hf Hf O O O O O O Hf O O O O O O O O O O Ag O Ag Be Ag Ag O O Ag Ag O O Be", "tags": "0110111011010100010100100010011100100001110011011111110100010000010011112111221212211112112211111122211222221222112122222212122111112212221211111111111111111", "positions_angstrom": [[2.528, 2.356, 7.677], [6.79, 0.363, 14.936], [10.083, 0.618, 10.428], [9.384, 2.866, 5.404], [5.648, 3.984, 12.656], [1.535, 2.115, 9.919], [9.42, 8.954, 15.63], [5.701, 1.542, 8.062], [5.273, 1.033, 10.396], [2.315, 8.571, 9.446], [9.777, 0.232, 5.674], [1.736, 7.803, 10.766], [1.121, 2.605, 8.451], [7.057, 3.428, 12.049], [4.651, 5.591, 5.134], [5.046, 5.304, 8.288], [5.757, 1.38, 6.449], [9.242, 9.939, 9.719], [10.267, 6.33, 7.49], [8.125, 4.646, 12.038], [6.161, 8.542, 7.792], [0.676, 4.146, 8.294], [6.452, 10.442, 12.4], [8.3, 8.687, 6.122], [2.06, 7.514, 8.275], [2.782, 2.344, 6.058], [2.138, 5.678, 17.027], [6.246, 7.569, 5.349], [6.214, 5.723, 7.257], [6.486, 4.085, 15.176], [9.664, 8.586, 10.55], [9.496, 4.98, 11.219], [2.756, 3.814, 5.37], [6.211, 10.37, 5.975], [6.975, 2.824, 10.526], [10.495, 1.789, 7.609], [9.468, 9.701, 8.128], [2.093, 6.323, 5.965], [4.251, 1.66, 5.836], [3.868, 8.917, 9.238], [1.618, 10.019, 9.372], [5.979, 8.773, 10.465], [6.706, 8.83, 6.295], [8.045, 3.649, 5.99], [7.466, 0.666, 13.465], [4.759, 5.906, 14.427], [3.29, 5.213, 5.953], [10.169, 6.354, 11.808], [1.787, 0.361, 11.96], [4.996, 6.578, 9.286], [5.204, 4.302, 14.22], [5.249, 3.891, 9.134], [7.732, 10.479, 9.964], [0.099, 3.865, 11.396], [1.117, 7.121, 7.004], [5.158, 6.887, 15.71], [1.428, 1.684, 5.409], [7.371, 4.934, 5.162], [9.78, 4.975, 8.256], [1.215, 0.641, 10.507], [6.162, 5.963, 5.651], [6.855, 2.518, 6.014], [9.676, 9.382, 6.558], [8.59, 4.231, 7.43], [10.389, 1.69, 5.978], [5.289, 8.171, 9.128], [3.717, 4.89, 7.483], [0.492, 8.458, 6.312], [6.354, 10.316, 10.784], [9.126, 5.302, 9.677], [5.779, 2.377, 9.475], [0.267, 7.824, 11.484], [3.555, 9.134, 22.866], [3.829, 4.383, 17.874], [3.978, 7.972, 16.0], [3.637, 0.232, 18.988], [1.806, 2.733, 22.436], [1.806, 7.982, 22.433], [7.032, 4.389, 17.11], [7.058, 6.693, 22.802], [5.225, 5.785, 16.974], [3.555, 5.318, 21.335], [5.306, 7.981, 22.434], [0.117, 2.751, 18.703], [7.637, 8.223, 18.114], [6.503, 7.781, 15.575], [7.185, 5.32, 19.093], [0.06, 0.068, 21.335], [0.919, 1.16, 14.48], [2.253, 8.595, 18.174], [0.054, 3.884, 22.859], [5.305, 9.448, 21.046], [1.803, 1.828, 18.792], [7.582, 9.265, 16.453], [8.753, 6.583, 18.657], [2.454, 2.068, 15.289], [1.633, 6.747, 18.727], [5.406, 3.096, 17.576], [0.057, 6.694, 22.802], [3.557, 1.444, 22.808], [1.807, 4.198, 21.044], [0.132, 9.818, 14.218], [5.262, 1.422, 18.742], [8.808, 9.452, 21.042], [1.808, 1.471, 20.854], [8.809, 6.723, 20.848], [8.806, 2.731, 22.428], [0.057, 9.136, 22.86], [8.971, 1.569, 18.714], [7.053, 3.882, 22.855], [5.303, 1.469, 20.848], [7.057, 1.442, 22.799], [0.271, 9.568, 17.378], [3.364, 9.688, 16.934], [5.306, 6.72, 20.85], [3.899, 0.604, 15.222], [5.304, 2.732, 22.429], [8.805, 4.201, 21.041], [8.812, 1.472, 20.846], [0.056, 5.317, 21.334], [1.809, 6.72, 20.85], [7.056, 0.066, 21.333], [0.248, 0.2, 19.166], [3.556, 3.885, 22.861], [8.996, 0.155, 17.286], [7.055, 5.318, 21.333], [3.556, 0.067, 21.339], [0.037, 5.59, 19.233], [3.918, 3.34, 14.546], [2.357, 3.196, 17.028], [3.416, 5.705, 19.254], [3.554, 2.86, 19.205], [1.809, 9.446, 21.042], [8.807, 7.984, 22.43], [7.051, 0.669, 19.24], [3.556, 6.693, 22.805], [0.056, 1.443, 22.805], [5.304, 4.199, 21.039], [5.455, 10.428, 17.066], [7.057, 9.134, 22.859], [8.546, 5.719, 16.849], [7.559, 2.236, 13.049], [1.501, 9.208, 15.698], [1.88, 0.722, 17.042], [10.481, 2.203, 12.747], [1.209, 3.946, 14.997], [5.554, 7.6, 18.814], [5.395, 0.498, 15.601], [1.246, 4.883, 13.077], [3.83, 0.885, 12.511], [10.372, 7.821, 18.151], [0.544, 8.375, 12.969], [9.836, 4.914, 15.436], [1.922, 7.034, 14.895], [8.079, 2.836, 17.543], [8.942, 0.066, 13.414], [1.6, 4.42, 16.377]]}, "structure_after_r2SCAN": {"cell_angstrom": [10.5, 10.5, 28.0], "elements": "O O O O O O O O O Si O O Si Si O Si Si Si O O O O O O O Si O O O O O Si O O O O O O O O O O Si Si Si O Si O O O Si O O O Si Si O O Si Si Si O Si O Si Si O O Si O Si Si O Hf O O Hf Hf Hf O O Hf Hf O O O O Hf O O O O Hf Hf Hf Hf Hf O O O O Hf Hf O O O Hf O Hf O O O Hf Hf O O Hf O O Hf O Hf O O O Hf Hf O O O O O O Hf O O O O O O O O O O Ag O Ag Be Ag Ag O O Ag Ag O O Be", "tags": "0110111011010100010100100010011100100001110011011111110100010000010011112111221212211112112211111122211222221222112122222212122111112212221211111111111111111", "positions_angstrom": [[2.528, 2.356, 7.677], [7.18, 0.586, 14.814], [10.044, 0.697, 10.353], [9.384, 2.866, 5.404], [5.726, 4.056, 12.745], [1.556, 2.118, 9.928], [10.004, 9.255, 15.462], [5.701, 1.542, 8.062], [5.298, 1.049, 10.424], [2.325, 8.586, 9.429], [9.777, 0.232, 5.674], [1.749, 7.823, 10.75], [1.121, 2.605, 8.451], [7.1, 3.541, 12.02], [4.651, 5.591, 5.134], [5.046, 5.304, 8.288], [5.757, 1.38, 6.449], [9.225, 9.98, 9.692], [10.267, 6.33, 7.49], [8.096, 4.81, 11.963], [6.161, 8.542, 7.792], [0.676, 4.146, 8.294], [6.777, 10.498, 12.329], [8.3, 8.687, 6.122], [2.06, 7.514, 8.275], [2.782, 2.344, 6.058], [2.531, 6.174, 16.713], [6.246, 7.569, 5.349], [6.214, 5.723, 7.257], [7.047, 4.56, 15.009], [9.676, 8.676, 10.58], [9.476, 5.096, 11.174], [2.756, 3.814, 5.37], [6.211, 10.37, 5.975], [6.958, 2.889, 10.519], [10.495, 1.789, 7.609], [9.468, 9.701, 8.128], [2.093, 6.323, 5.965], [4.251, 1.66, 5.836], [3.876, 8.93, 9.213], [1.617, 10.034, 9.379], [5.968, 8.814, 10.486], [6.706, 8.83, 6.295], [8.045, 3.649, 5.99], [7.796, 0.818, 13.315], [5.261, 6.344, 14.21], [3.29, 5.213, 5.953], [10.172, 6.446, 11.79], [1.664, 0.301, 11.964], [5.005, 6.587, 9.285], [5.626, 4.724, 14.273], [5.226, 3.887, 9.123], [7.702, 10.501, 9.818], [0.062, 3.961, 11.257], [1.117, 7.121, 7.004], [5.665, 7.324, 15.488], [1.428, 1.684, 5.409], [7.371, 4.934, 5.162], [9.78, 4.975, 8.256], [1.158, 0.655, 10.484], [6.162, 5.963, 5.651], [6.855, 2.518, 6.014], [9.676, 9.382, 6.558], [8.59, 4.231, 7.43], [10.389, 1.69, 5.978], [5.304, 8.186, 9.141], [3.717, 4.89, 7.483], [0.492, 8.458, 6.312], [6.408, 10.353, 10.766], [9.113, 5.412, 9.634], [5.777, 2.383, 9.481], [0.288, 7.911, 11.495], [4.023, 9.543, 22.648], [4.281, 4.745, 17.518], [4.525, 8.458, 15.761], [4.058, 0.632, 18.863], [2.274, 3.142, 22.218], [2.274, 8.391, 22.215], [7.564, 4.812, 16.968], [7.526, 7.102, 22.584], [5.705, 6.241, 16.759], [4.023, 5.727, 21.117], [5.774, 8.39, 22.216], [0.513, 3.138, 18.652], [8.121, 8.646, 17.877], [7.045, 8.143, 15.306], [7.685, 5.752, 18.89], [0.528, 0.477, 21.117], [1.312, 1.585, 14.343], [2.724, 8.989, 17.927], [0.522, 4.293, 22.641], [5.773, 9.857, 20.828], [2.216, 2.264, 18.619], [8.168, 9.585, 16.167], [9.259, 7.017, 18.455], [2.813, 2.513, 15.237], [2.12, 7.135, 18.507], [5.971, 3.588, 17.507], [0.525, 7.103, 22.584], [4.025, 1.853, 22.59], [2.275, 4.606, 20.826], [0.607, 10.174, 13.94], [5.679, 1.852, 18.552], [9.276, 9.861, 20.824], [2.276, 1.88, 20.636], [9.277, 7.132, 20.63], [9.274, 3.14, 22.21], [0.525, 9.544, 22.642], [9.406, 1.94, 18.48], [7.521, 4.291, 22.637], [5.771, 1.878, 20.63], [7.525, 1.851, 22.581], [0.751, 9.961, 17.15], [3.818, 10.094, 16.738], [5.774, 7.129, 20.632], [4.338, 1.121, 14.854], [5.772, 3.141, 22.211], [9.273, 4.61, 20.823], [9.28, 1.881, 20.628], [0.524, 5.726, 21.116], [2.277, 7.128, 20.632], [7.524, 0.475, 21.115], [0.705, 0.593, 18.917], [4.024, 4.294, 22.643], [9.485, 0.548, 17.014], [7.523, 5.726, 21.115], [4.024, 0.476, 21.121], [0.524, 6.002, 19.006], [4.412, 3.983, 15.106], [2.56, 3.68, 16.936], [3.856, 6.03, 18.964], [4.012, 3.244, 18.893], [2.277, 9.855, 20.824], [9.275, 8.393, 22.212], [7.505, 1.098, 19.001], [4.024, 7.102, 22.587], [0.524, 1.852, 22.587], [5.772, 4.608, 20.821], [5.717, 11.025, 16.868], [7.525, 9.542, 22.641], [9.082, 6.146, 16.658], [7.758, 2.384, 12.94], [2.017, 9.688, 15.422], [2.403, 1.182, 16.83], [10.94, 2.723, 12.815], [1.695, 4.342, 14.75], [6.048, 7.95, 18.574], [5.788, 0.926, 15.384], [1.504, 5.389, 12.861], [3.729, 0.661, 12.722], [10.858, 8.265, 18.002], [0.658, 8.44, 12.96], [10.189, 5.128, 15.193], [2.263, 7.442, 14.793], [8.647, 3.254, 17.259], [9.298, 0.285, 13.299], [1.978, 4.889, 16.148]]}, "run_times": ["melt and quench of 2 cells with the learned potential PET-MAD, 64 runs (157 atoms): 2,013 to 5,368 s each on 4 vCPUs (AMD EPYC, Intel Xeon).", "r²SCAN relaxation, 124 runs (157 atoms): 107 to 749 s each on 16 vCPUs (AMD EPYC, Intel Xeon).", "HSE06 single point, 4 runs (157 atoms): 592 to 692 s each on 16 vCPUs (AMD EPYC)."]}